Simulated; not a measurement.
{"formula": "BaLa2In2Se7", "space_group": "Pbam", "property": "relaxed structure and ground state", "method": {"name": "r²SCAN+rVV10", "program": "dft", "in_general": "The crystal is relaxed with density functional theory in a plane-wave PAW code, using r²SCAN+rVV10, with spin. That is r²SCAN, a meta-GGA functional, with the nonlocal rVV10 term for dispersion forces. DFT starts from a learned potential's guess (PET-MAD or PET-OMat) where that lies near the starting structure, and from the starting structure too where the guess goes far. A few collinear magnetic orders are tried wherever a moment survives, and the relaxation keeps the starting symmetry unless such an order lowers it. All this is at 0 K, for perfectly ordered crystals, without zero-point energy, spin–orbit coupling or a Hubbard U."}, "values": {"volume_Å3_per_atom": 27.56, "density_g_per_cm3": 6.01, "formation_energy_eV_per_atom": -1.724, "cohesive_energy_eV_per_atom": 4.63, "band_gap_eV": 1.17, "least_direct_gap_eV": 1.17, "magnetic_order": "none"}, "structure": {"cell": {"a": 12.138, "b": 12.955, "c": 4.207}, "sites": [["Ba", "2a", 0, 0, 0], ["La", "4g", 0.1184, 0.3566, 0], ["In", "4h", 0.2132, 0.6207, 0.5], ["Se", "2d", 0, 0.5, 0.5], ["Se", "4g", 0.1409, 0.717, 0], ["Se", "4h", 0.08, 0.1939, 0.5], ["Se", "4h", 0.2109, 0.9344, 0.5]], "relaxed_in": "r²SCAN+rVV10", "starting_structure": "a calculated one from the Open Quantum Materials Database", "before_relaxation": {"space_group": "Pbam", "cell": {"a": 12.231, "b": 13.044, "c": 4.237}, "sites": [["Ba", "2a", 0, 0, 0], ["La", "4g", 0.117, 0.3579, 0], ["In", "4h", 0.215, 0.6214, 0.5], ["Se", "2d", 0, 0.5, 0.5], ["Se", "4g", 0.1415, 0.7184, 0], ["Se", "4h", 0.0779, 0.1959, 0.5], ["Se", "4h", 0.2113, 0.9338, 0.5]]}}, "notes_on_the_results": {"notes": ["Relaxed BaLa₂In₂Se₇: space group Pbam, 24 atoms in the primitive cell, 27.56 Å³ per atom, 6.01 g/cm³", "Neighbours: Ba has 10 Se (8 at 3.42 and 2 at 4.05 Å). La has 8 Se at 3.01 to 3.44 Å. In has 5 Se (4 at 2.58 to 2.68 and 1 at 3.02 Å). Se1 has 2 In at 3.02 Å and 4 La at 3.15 Å. Se2 has 2 In at 2.60 Å (108° apart), 2 La at 3.29 and 3.44 Å and 1 Ba at 4.05 Å. Se3 and Se4 have 1 In at 2.58 to 2.68 Å, 2 La at 3.01 to 3.12 Å and 2 Ba at 3.42 Å.", "Formation energy: −1.724 eV per atom, from bcc Ba (space group Im-3m), double hcp La (space group P6_3/mmc), fcc In (space group Fm-3m) and trigonal Se (space group P3_121).", "Magnetism: no moments survive from a start with parallel spins.", "Band gap (r²SCAN+rVV10): 1.17 eV, direct, at Γ."]}, "run_times": {"this_calculation": ["The learned potential PET-MAD, first guess at the structure, which DFT may not use (24 atoms): 11 s on 4 vCPUs (AMD EPYC).", "r²SCAN+rVV10 single point, 2 runs (24 atoms): 12 s (81 k-points) and 33 s (20 k-points, spin-polarised) on 16 vCPUs.", "r²SCAN+rVV10 relaxation (24 atoms, 20 k-points, 6 steps): 14 s on 16 vCPUs (AMD EPYC).", "r²SCAN+rVV10 single point with band energies, 2 runs (24 atoms, 20 k-points): 9 s (bands at 4 k-points) and 17 s (bands at 54 k-points) on 16 vCPUs (AMD EPYC).", "Together these used 23 vCPU-minutes."]}}